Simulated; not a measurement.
{"formula": "Pd12Pt3In", "space_group": "P4/mmm", "property": "electric field gradients and quadrupole couplings", "method": {"name": "r²SCAN", "program": "our DFT code", "known_error": "These runs use our DFT code's usual PAW data, as the ground state did."}, "notes": ["The gradients are for atoms at rest. Vzz is the tensor's principal value of largest size. A coupling is the size of eQVzz/h, for the isotope's tabulated quadrupole moment Q (Stone, IAEA, INDC(NDS)-0833, 2021). A site's number counts its element's sites in the structure's order.", "Spin–orbit coupling is left out, which can move the gradients at and beside Pt and In. In our tests it moved some heavy elements' by next to nothing, and Bi's in Bi₂Se₃ by over half.", "The gradients are those of the magnetic state, whose order, uneven filling of the orbitals or slight distortion can give a site a gradient or an asymmetry that the structure's symmetry forbids. Where it makes a site's atoms differ, the largest is given. An NQR line leaves out the hyperfine field of that order, which would split it.", "The remaining notes are on the crystal's structure and ground state.", "The magnetic orders were compared without spin–orbit coupling, which is strong on Pt, and can change which is lowest."], "caution": "Some of these results are doubtful; see the notes after them.", "values": {"sites": {"Pd1": {"Vzz_1e21_V_per_m2": -1.65, "asymmetry": 0.0, "isotope": "105Pd", "quadrupole_coupling_size_MHz": 26.3, "highest_NQR_line_MHz": 7.88}, "Pd2": {"Vzz_1e21_V_per_m2": -5.47, "asymmetry": 0.0, "isotope": "105Pd", "quadrupole_coupling_size_MHz": 87.3, "highest_NQR_line_MHz": 26.2}, "Pd3": {"Vzz_1e21_V_per_m2": -2.08, "asymmetry": 0.0, "isotope": "105Pd", "quadrupole_coupling_size_MHz": 33.2, "highest_NQR_line_MHz": 9.95}, "Pd4": {"Vzz_1e21_V_per_m2": -2.03, "asymmetry": 0.26, "isotope": "105Pd", "quadrupole_coupling_size_MHz": 32.4, "highest_NQR_line_MHz": 9.59}, "Pd5": {"Vzz_1e21_V_per_m2": -1.9, "asymmetry": 0.11, "isotope": "105Pd", "quadrupole_coupling_size_MHz": 30.4, "highest_NQR_line_MHz": 9.1}, "Pt1": {"Vzz_1e21_V_per_m2": 0.85, "asymmetry": 0.0, "Vzz_axis": "along c"}, "Pt2": {"Vzz_1e21_V_per_m2": -2.56, "asymmetry": 0.0, "Vzz_axis": "along c"}, "In": {"Vzz_1e21_V_per_m2": -1.03, "asymmetry": 0.0, "isotope": "115In", "quadrupole_coupling_size_MHz": 19.3, "highest_NQR_line_MHz": 3.22}}}, "structure": {"cell": {"a": 3.93, "c": 15.773}, "sites": [["Pd", "1a", 0, 0, 0], ["Pd", "1b", 0, 0, 0.5], ["Pd", "2g", 0, 0, 0.2475], ["Pd", "4i", 0, 0.5, 0.1231], ["Pd", "4i", 0, 0.5, 0.3717], ["Pt", "1c", 0.5, 0.5, 0], ["Pt", "2h", 0.5, 0.5, 0.2458], ["In", "1d", 0.5, 0.5, 0.5]], "relaxed_in": "r²SCAN", "starting_structure": "a calculated one from the Alexandria database"}, "ground_state": {"method": "r²SCAN", "program": "our DFT code", "energy_above_hull_meV_per_atom": 12, "magnetic_order": "ferromagnetic", "kind_of_order_is_decided_in_this_method": false}, "notes_on_the_results": {"notes": ["By Löwdin's projections in our DFT code, Pt1's d orbitals hold 8.96 electrons, and dxy + dx²−y² − (dxz + dyz)/2 − dz² is +0.02, with z along the axis of Vzz; Pt2's d orbitals hold 8.99 electrons, and dxy + dx²−y² − (dxz + dyz)/2 − dz² is −0.03, with z along the axis of Vzz. These counts move charge from anions to cations, so they compare only between sites with like neighbours, and to about 0.03 electron. A positive imbalance makes Vzz more positive, but uneven p orbitals, which aren't counted, often outweigh it.", "The gradient at Pd1, Pd2, Pd3, Pd4, Pd5, Pt1 and Pt2 is what is left of large parts that cancel. In our repeats of gradients over 0.3 × 10²¹ V/m² that passed our other checks, our DFT code's and VASP's sizes differed by over a quarter at 3 of 36 sites of Pd.", "At Pd1, Pd2, Pd3, Pd4, Pd5 and In, a coarser mesh of k-points may change the gradient by up to a quarter, or by 0.04 × 10²¹ V/m² where it is small.", "We haven't compared a gradient at Pt1 and Pt2 with measurement, so the known error doesn't cover it.", "The remaining notes are on the crystal's structure and ground state.", "The magnetic order is undecided, since the lowest states are too close to rank with confidence. DFT often gives a metal weak moments that the real one lacks, so this one's may not be real.", "Spin–orbit coupling takes the ground state's largest spin moment from 0.34 to 0.06 μB."]}, "run_times": {"this_property": ["Our DFT code, r²SCAN single point with electric field gradients (16 atoms, 768 k-points, spin-polarised): 2.2 min on 16 vCPUs (Intel Xeon).", "Our DFT code, r²SCAN single point with electric field gradients on a coarser k-mesh as a check (16 atoms, 392 k-points, spin-polarised): 2.1 min on 4 vCPUs (Intel Xeon).", "Our DFT code, r²SCAN single point (16 atoms, 1,152 k-points, spin-polarised): 2.8 min on 16 vCPUs (Intel Xeon).", "Together these used 89 vCPU-minutes."]}}